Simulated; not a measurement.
{"formula": "AlAs3S5Cl4", "space_group": "P2_1/m", "property": "band gap", "method": {"name": "HSE06, without phonons or spin–orbit coupling, but for the values that name the coupling", "program": "dft", "known_error": ""}, "notes": ["HSE06's band edges were sought on its k-mesh, at points where the ground state's bands lie at or near their edges, and where its own levels pointed to a narrower gap. So a place that symmetry doesn't fix is usually taken from those bands, and is only rough.", "Coordinates of k are in the reciprocal axes of the conventional cell."], "values": {"band_gap_eV": 3.13, "gap_type": "indirect, but nearly direct", "valence_top_at": "near k = (0.49, 0.35, −0.03)", "conduction_bottom_at": "zone-boundary point k = (0.5, 0, 0)", "least_direct_gap_eV": 3.15, "least_direct_gap_at": "zone-boundary point k = (0.5, 0, 0)", "band_gap_with_spin_orbit_eV": 3.12}, "structure": {"cell": {"a": 6.28, "b": 9.796, "c": 11.435, "beta": 104.16}, "sites": [["Al", "2e", 0.0347, 0.25, 0.2229], ["As", "2e", 0.5306, 0.25, 0.5505], ["As", "4f", 0.4425, 0.5772, 0.1617], ["S", "2e", 0.3803, 0.25, 0.906], ["S", "2e", 0.8293, 0.25, 0.8339], ["S", "2e", 0.8862, 0.25, 0.6693], ["S", "4f", 0.4221, 0.0657, 0.6386], ["Cl", "2e", 0.3768, 0.25, 0.226], ["Cl", "2e", 0.9894, 0.25, 0.4019], ["Cl", "4f", 0.1082, 0.5692, 0.8728]], "relaxed_in": "r²SCAN+rVV10", "starting_structure": "a calculated one from the Materials Project"}, "ground_state": {"method": "r²SCAN+rVV10", "program": "dft", "energy_above_hull_meV_per_atom": 0, "band_gap_eV": 2.43, "magnetic_order": "none"}, "notes_on_the_results": {"notes": ["At their nearest, the two edges' k-points lie 0.22 Å⁻¹ apart.", "The gap with spin–orbit coupling is HSE06's, less the 0.01 eV that the coupling takes from the gap in r²SCAN on this structure."]}, "run_times": {"this_property": ["HSE06 single point with band energies (26 atoms, 16 k-points, bands at 5 k-points): 33 s on 32 vCPUs (AMD EPYC).", "r²SCAN single point (26 atoms, 16 k-points): 6 s on 16 vCPUs (AMD EPYC).", "r²SCAN single point (26 atoms, 60 k-points): 28 s on 4 vCPUs (Intel Xeon 6975P-C).", "r²SCAN single point with band energies, 2 runs (26 atoms, 16 k-points): 9 s (bands at 35 k-points) and 21 s (bands at 59 k-points) on 16 vCPUs.", "r²SCAN single point with band energies (26 atoms, 16 k-points, bands at 37 k-points): 46 s on 4 vCPUs (Intel Xeon 6975P-C).", "r²SCAN+SOC single point with band energies (26 atoms, 16 k-points, with a search for the band edges over many further k-points): 39 s on 16 vCPUs (Intel Xeon).", "Together these used 43 vCPU-minutes.", "Of these, the runs added for a study of the band edges with spin–orbit coupling (methods run: r²SCAN, r²SCAN+SOC) used 25 vCPU-minutes.", "A calculation may also rest on runs that weren't added for it."]}}